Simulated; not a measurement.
{"formula": "Na3AsS3", "space_group": "P2_13", "property": "Pockels effect", "method": {"name": "r²SCAN perturbation theory for χ⁽²⁾, the Raman tensors, the Born charges and the vibrations at Γ, in a clamped cell at 0 K and at low optical frequency", "program": "The DFT code, with our own scripts for combining those by Veithen, Gonze and Ghosez's formula", "known_error": "In our tests on ten bulk crystals with gaps over 1.5 eV in r²SCAN, a main entry was typically 16% from the measured one and 0.6 to 1.3 times it, but three or four times off against films of AlN and GaN, and other entries were rougher."}, "notes": ["r is in Voigt's notation, with x, y and z along a, b and c. Symmetry gives the entries that aren't listed, and all change sign in the inverted crystal.", "Each largest value is over all polarisations of the light and directions of the field. The field's sense, which isn't given, is the one that makes r positive, and its parts' signs follow that.", "A field E changes the refractive index n by −n³rE/2.", "A direction in square brackets is a lattice vector's.", "The remaining notes are on the crystal's structure and ground state.", "The gap in r²SCAN is typically 20 to 30% too narrow, by our tests."], "caution": "The crystal's structure or ground state is in some doubt; see the notes after the results.", "values": {"largest_r_pm_per_V": 0.33, "largest_n3r_pm_per_V": 2.79, "largest_n3r_over_the_permittivity_along_the_field_pm_per_V": 0.28, "of_the_largest_r": {"light_polarised": "along [111]", "field": "along [111]", "electrons_part_pm_per_V": -0.11, "ions_part_pm_per_V": 0.44, "clamped_permittivity_along_the_field": 9.9, "vibrations_that_give_most": [{"frequency_cm-1": 343, "part_pm_per_V": 0.55, "kinetic_energy": "67% on S and 30% on As"}, {"frequency_cm-1": 130, "part_pm_per_V": 0.35, "kinetic_energy": "51% on S, 31% on Na and 18% on As"}]}, "r_pm_per_V": {"r41": 0.29}, "electrons_parts_pm_per_V": {"r41": -0.1}, "ions_parts_pm_per_V": {"r41": 0.38}, "refractive_index": 2.037}, "structure": {"cell": {"a": 8.533}, "sites": [["Na", "4a", 0.0814, 0.0814, 0.0814], ["Na", "4a", 0.3115, 0.3115, 0.3115], ["Na", "4a", 0.8183, 0.8183, 0.8183], ["As", "4a", 0.5278, 0.5278, 0.5278], ["S", "12b", 0.0016, 0.2245, 0.3948]], "relaxed_in": "r²SCAN", "starting_structure": "a measured one from the Crystallography Open Database"}, "ground_state": {"method": "r²SCAN", "program": "dft", "energy_above_hull_meV_per_atom": 0, "magnetic_order": "none"}, "notes_on_the_results": {"notes": ["The electrons' response keeps r²SCAN's own gap, which is about 2.9 eV on its k-mesh, though a mesh can miss the band edges. The cell is clamped, as above its acoustic resonances, so the part that a piezoelectric strain adds is left out.", "An assumed error of 0.06 eV/Å² in the force constants could change the largest r by about 0.09 pm/V.", "The product n³r is largest for about the same light and field as r.", "The ratio of n³r to the clamped permittivity along the field is largest for about the same light and field as r.", "The remaining notes are on the crystal's structure and ground state.", "Learned potentials relaxed some other structures of this formula and put them higher, and DFT didn't calculate them, so one may still be lower."]}, "run_times": {"this_property": ["r²SCAN DFPT Raman tensors and χ⁽²⁾ with their ground state (28 atoms, 3×3×3 k-mesh, further k-points of its own for the field's response): 86 s on 16 vCPUs (AMD EPYC).", "r²SCAN DFPT Γ-point phonons, permittivity and Born charges with their ground state (28 atoms, 32 k-points, further k-points of its own for the field's response): 88 s on 16 vCPUs (AMD EPYC).", "Together these used 46 vCPU-minutes."]}}